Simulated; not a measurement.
{"formula": "Rb2CaCdP2", "space_group": "Ibam", "property": "band gap", "method": {"name": "HSE06, without phonons or spin–orbit coupling, but for the values that name the coupling", "program": "dft", "known_error": "In our tests on 150 semiconductors to which it gave 1 to 4 eV, HSE06 missed the measured gap by 0.3 eV on average, and was up to about 1 eV too narrow in ionic ones."}, "notes": ["HSE06's band edges were sought on its k-mesh, at points where the ground state's bands lie at or near their edges, and where its own levels pointed to a narrower gap. So a place that symmetry doesn't fix is usually taken from those bands, and is only rough.", "Coordinates of k are in the reciprocal axes of the conventional cell."], "values": {"band_gap_eV": 1.76, "gap_type": "indirect", "valence_top_at": "near k = (0.47, 0.02, 0)", "conduction_bottom_at": "Γ", "least_direct_gap_eV": 2.04, "least_direct_gap_at": "Γ", "band_gap_with_spin_orbit_eV": 1.76}, "structure": {"cell": {"a": 6.699, "b": 15.554, "c": 6.793}, "sites": [["Rb", "8j", 0.2284, 0.3183, 0], ["Ca", "4a", 0, 0, 0.25], ["Cd", "4b", 0.5, 0, 0.25], ["P", "8j", 0.2371, 0.5928, 0]], "relaxed_in": "r²SCAN+rVV10", "starting_structure": "a calculated one from the Alexandria database"}, "ground_state": {"method": "r²SCAN+rVV10", "program": "dft", "energy_above_hull_meV_per_atom": 0, "band_gap_eV": 1.49, "magnetic_order": "none"}, "notes_on_the_results": {"notes": ["Spin–orbit coupling doesn't change the gap in r²SCAN on this structure, and so is taken not to change HSE06's."]}, "run_times": {"this_property": ["HSE06 single point with band energies (12 atoms, 48 k-points, bands at 4 k-points): 17 s on 16 vCPUs (AMD EPYC).", "r²SCAN single point, 2 runs (12 atoms): 10 s (32 k-points) and 30 s (120 k-points) on 4 vCPUs (Intel Xeon).", "r²SCAN single point with band energies (12 atoms, 32 k-points, bands at 61 k-points): 8 s on 16 vCPUs (AMD EPYC).", "r²SCAN single point with band energies, 2 runs (12 atoms, 32 k-points, bands at 20 k-points): 11 s each on 4 vCPUs (AMD EPYC).", "r²SCAN+SOC single point with band energies (12 atoms, 32 k-points, with a search for the band edges over many further k-points): 18 s on 16 vCPUs (AMD EPYC).", "Together these used 16 vCPU-minutes.", "Of these, the runs added for a study of the band edges with spin–orbit coupling (methods run: r²SCAN, r²SCAN+SOC) used 11 vCPU-minutes.", "A calculation may also rest on runs that weren't added for it."]}}